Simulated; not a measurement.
{"material": "amorphous Ta₅₈Nb₂₈Hf₁₄ oxide", "nominal_atomic_percent": {"Hf": 4.08, "Nb": 8.16, "O": 70.85, "Ta": 16.91}, "how_its_cells_were_made": "The learned potential PET-MAD-S 1.6 cooled 6 melts of about 98 atoms (starting temperature 4300 to 4500 K) at 94 to 99 K/ps, with its pressure corrected to DFT's, to 45% of their starting temperature, and then to 300 K in a few ps. VASP, in r²SCAN+rVV10 without spin, then relaxed each glass's atoms and volume at 0 K. Springs kept the hot anions from pairing. So fast a quench leaves more disorder than a real glass has, and the composition may really crystallise or unmix.", "cells": 6, "density": {"method": "The volume that VASP's r²SCAN+rVV10 gave after the learned potential's quench.", "known_error": "It was 4% from the measured density (root mean square) in 45 oxide glasses and dense films.", "g_per_cm3": 6.7}, "thermal_conductivity": {"method": "Calculated by the harmonic theory of Allen and Feldman, in r²SCAN+rVV10 without spin, by our plane-wave PAW DFT code. That relaxed each cell's atoms again at its volume, to 0.003 eV/Å, and found its force constants by perturbation theory, at 500 eV and Γ. They were interpolated to 4×4×4 wavevectors, with the long-ranged forces of the Born charges. A mode's diffusivity sums its couplings to the others by the heat flux, and we gave that sum's delta function a Gaussian's standard deviation of 1.1 to 1.2 meV, which is four spacings of the lower half of the modes. The modes have Bose–Einstein statistics, and the structure is frozen at every temperature. Anharmonicity, the long free paths of sound waves, any electrons' heat and a film's interfaces are left out.", "known_error": "It usually reads low, and it failed its check on films. For about 55 bulk oxide glasses at room temperature, it gave a median 0.8 of the measured value, and 0.65 to 1.1 for eight in ten. About a quarter of those were measured as diffusivities, which we multiplied by our own heat capacities. For 19 oxide and nitride films the median was 0.8 too, but that range was 0.5 to 1.6, and it predicted the changes between one laboratory's films no better than assuming none. In–Zn and In–Ga–Zn oxides read 0.45 to 0.75, and no oxide of Hf or Zr could be checked. Other temperatures are nearly unchecked, and the cold values can be much lower still, as Si₃N₄'s was at 100 K.", "numerical_tests": "In tests on three to fourteen oxide cells each, other k-points, a higher cutoff or HSE06 moved the value at 300 K by under 2%. Twice the atoms moved Al₂O₃'s by 2%, and SiO₂'s by −1 ± 8%. VASP's force constants, with our own sum, agreed within 3% in two cells.", "cautions": ["Some of these results are doubtful; see the notes after them."], "at_300_k_w_per_m_k": 0.677, "its_standard_error_over_the_cells": 0.008, "by_cell_at_300_k_w_per_m_k": {"1": 0.71, "2": 0.656, "3": 0.668, "4": 0.662, "5": 0.674, "6": 0.689}, "thermal_diffusivity_at_300_k_mm2_per_s": 0.311, "by_temperature_w_per_m_k": {"100 K": 0.357, "150 K": 0.479, "200 K": 0.566, "250 K": 0.629, "300 K": 0.677, "400 K": 0.739, "500 K": 0.775, "600 K": 0.798}, "notes_on_the_results": {"cautions": ["In cell 1, some interpolated modes away from Γ are imaginary, and are left out."]}}, "minimum_thermal_conductivity": {"method": "Cahill and Pohl's formula, for comparison, with the speeds of sound from Voigt's averages of VASP's r²SCAN+rVV10 elastic constants. For those a learned potential proposed how the ions follow a strain.", "known_error": "For about 75 oxides and nitrides, the value at 300 K was a median 1.0 times the measured one, and 0.7 to 1.6 for eight in ten. Such cells' Young's moduli average about a fifth under the measured ones, so the speeds are probably a tenth low.", "longitudinal_and_transverse_speeds_km_per_s": [3.97, 2.28], "at_300_k_w_per_m_k": 0.76, "at_high_temperature_w_per_m_k": 0.81}, "thermodynamics": {"method": "Our harmonic sums over the same r²SCAN+rVV10 modes of our DFT code, at constant volume.", "known_error": "They weren't checked against measurements. They leave out anharmonicity, expansion, the glass transition and the configurational entropy.", "heat_capacity_j_per_g_k": {"100 K": 0.14, "150 K": 0.206, "200 K": 0.257, "250 K": 0.296, "300 K": 0.325, "400 K": 0.364, "500 K": 0.386, "600 K": 0.4}, "vibrational_entropy_at_300_k_j_per_k_and_mole_of_atoms": 20.3, "zero_point_energy_mev_per_atom": 71.2}, "vibrations": {"method": "Our sums over the same harmonic r²SCAN+rVV10 modes and Allen–Feldman diffusivities of our DFT code, with the cells pooled. A participation ratio is 1 where all atoms share a mode's energy equally.", "known_error": "They weren't checked against measurements. In four cells of various glasses, VASP's wavenumbers agreed within about 5 cm⁻¹ (root mean square). So small a cell describes the lowest band poorly, and overstates a localised mode's participation ratio.", "columns": ["per cent of the modes", "their mean diffusivity in mm²/s", "per cent of the conductivity at 300 K", "their mean participation ratio at Γ", "per cent of the infrared intensity at Γ, by the Born charges of every cell"], "by_wavenumber_per_cm": {"0 to 100": [10.8, 0.518, 24.1, 0.25, 0.8], "100 to 200": [17.7, 0.338, 24.8, 0.38, 4.2], "200 to 300": [16.6, 0.301, 19.3, 0.41, 11.9], "300 to 400": [14.0, 0.269, 13.1, 0.37, 13.3], "400 to 500": [12.0, 0.19, 6.8, 0.26, 13.9], "500 to 600": [7.5, 0.188, 3.6, 0.19, 17.0], "600 to 700": [8.8, 0.231, 4.2, 0.21, 26.3], "700 to 800": [3.8, 0.214, 1.3, 0.19, 6.8], "800 to 900": [4.2, 0.357, 1.9, 0.23, 3.5], "900 to 1000": [4.1, 0.196, 0.8, 0.15, 2.1], "1000 to 1100": [0.3, 0.022, 0.0, 0.05, 0.2]}}, "dielectric_response": {"method": "Perturbation theory in r²SCAN+rVV10 by our DFT code, on a shifted 2×2×2 mesh, with the ions' part from the harmonic modes at Γ. One soft mode can dominate that part in a cell, so these are medians over every cell.", "known_error": "These weren't themselves checked against measurements. In 356 oxide cells both constants were a median 2% above those of a method in VASP, whose static constant erred by about 25% against measured oxides. That one was 1.6 to 1.8 times too high for five of nine films with much La or Zr, and only 0.4 to 0.6 of the four highest measured constants, those of Nb₂O₅, SrTa₂O₆, LaLuO₃ and a bismuth borate.", "electronic_dielectric_constant": 4.34, "static_dielectric_constant": 20.1, "mean_born_charges_e": {"Hf": 5.54, "Nb": 6.1, "O": -2.5, "Ta": 6.16}}, "run_times": ["r²SCAN+rVV10 relaxation, perturbation theory with a field and Allen–Feldman sums in our DFT code, 6 runs (96 to 103 atoms): 513 to 693 s each on 16 vCPUs (AMD EPYC)."]}